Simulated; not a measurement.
{"formula": "GaAsO4·H2O", "space_group": "C2/c", "property": "relaxed structure and formation energy", "method": {"name": "r²SCAN", "program": "dft", "known_error": "On oxides and halides in our tests, it missed measured formation enthalpies by 0.07 eV per atom and volumes by 1% on average. Its competing phases and elements may have used any of our builds. Put on one zero, their energies agreed within 0.13 meV per atom in nine of ten, but about one magnetic run in fifty ended in another state."}, "notes": ["A learned potential took the relaxation's first steps, and DFT finished it. No distortion of lower symmetry was looked for, except any that an order of spins or orbitals brings, so the crystal may be unstable against one.", "The hull is built from a list of measured and predicted phases of these elements, in the same method. Most of those were relaxed by a learned potential and then loosely by DFT, which in a few left the potential's cell as it was.", "The formation energy leaves out zero-point energy, which matters with so much hydrogen.", "A label such as O1 counts that element's sites, in the structure's order.", "Our list of phases has no other structure of this formula, so none was compared.", "The gap in r²SCAN is typically 20 to 30% too narrow, by our tests."], "structure": {"cell": {"a": 6.77, "b": 7.961, "c": 7.372, "beta": 114.36}, "sites": [["Ga", "4c", 0.25, 0.25, 0], ["H", "8f", 0.0837, 0.0464, 0.6971], ["As", "4e", 0, 0.4253, 0.25], ["O", "4e", 0, 0.8778, 0.25], ["O", "8f", 0.0198, 0.308, 0.0699], ["O", "8f", 0.2271, 0.4554, 0.8515]], "relaxed_in": "r²SCAN", "before_relaxation": {"source": "a guess, made by putting other elements into another crystal's structure, and relaxing or resizing it with learned potentials", "space_group": "C2/c", "cell": {"a": 6.766, "b": 7.961, "c": 7.381, "beta": 113.94}, "sites": [["Ga", "4c", 0.25, 0.25, 0], ["H", "8f", 0.0854, 0.0452, 0.6982], ["As", "4e", 0, 0.4261, 0.25], ["O", "4e", 0, 0.8791, 0.25], ["O", "8f", 0.0194, 0.3086, 0.0694], ["O", "8f", 0.2272, 0.4549, 0.8498]]}}, "values": {"formation_energy_eV_per_atom": -1.457, "energy_above_hull_meV_per_atom": 0, "cohesive_energy_eV_per_atom": 4.19, "band_gap_eV": 3.91, "gap_is_direct": true, "least_direct_gap_eV": 3.91, "density_g_per_cm3": 4.16, "volume_Å3_per_atom": 10.05, "magnetic_order": "none", "dimensions_of_bonding": 3, "is_polar": false, "nearest_neighbours_Å": {"H–O": 1.01, "As–O": 1.67, "Ga–O": 1.89}, "neighbours": {"Ga": "6 O (2 at 1.89, 2 at 1.94 and 2 at 2.17 Å)", "H": "1 O at 1.01 Å, facing 1 O at 1.63 Å (O–H···O 165°)", "As": "4 O (2 at 1.67 and 2 at 1.70 Å) [AsO₄ tetrahedron]", "O1": "2 H at 1.01 Å (107° apart) and 2 Ga at 2.17 Å (Ga–O–Ga 124°)", "O2": "1 As at 1.67 Å and 1 Ga at 1.89 Å (As–O–Ga 134°)", "O3": "1 H at 1.63 Å (bonded to another atom), 1 As at 1.70 Å and 1 Ga at 1.94 Å (As–O–Ga 125°)"}, "shortest_distances_of_other_pairs_Å": {"Ga–Ga": 3.84}, "lowest_mixture_of_other_formulas": [{"formula": "GaAsO4", "space_group": "P3_121", "share_of_atoms": 0.476, "formation_energy_eV_per_atom": -1.65, "structure_is_from": "the Materials Project"}, {"formula": "GaH11As2O12", "space_group": "P2_1/c", "share_of_atoms": 0.413, "formation_energy_eV_per_atom": -1.223, "structure_is_by_analogy": true}, {"formula": "Ga(OH)3", "space_group": "R-3", "share_of_atoms": 0.111, "formation_energy_eV_per_atom": -1.44, "structure_is_from": "the Materials Project"}], "energy_above_that_mixture_meV_per_atom": -7}, "notes_on_the_results": {"notes": ["Through its 6 O, Ga shares corners with 2 Ga (Ga–O–Ga 124°) and 4 As. Through its 4 O, As shares corners with 4 Ga.", "The formation energy is relative to α-Ga, H₂ molecules, black As (not its usual form) and O₂ molecules.", "The relaxed crystal is itself among the listed phases, one built by analogy with a form of MnH₂AsO₅.", "No moments survive from a start with parallel spins.", "The band gap is direct, at Γ."]}, "run_times": {"relaxation_and_ground_state": ["The learned potential PET-MAD, first guess at the structure, which DFT may not use (18 atoms): 18 s on 4 vCPUs (AMD EPYC).", "r²SCAN single point (18 atoms, 48 k-points, spin-polarised): 13 s on 4 vCPUs (Intel Xeon).", "r²SCAN single point (18 atoms, 245 k-points): 4 s on 16 vCPUs (AMD EPYC).", "r²SCAN relaxation (18 atoms, 48 k-points, 6 steps): 8 s on 16 vCPUs (Intel Xeon).", "r²SCAN single point with band energies (18 atoms, 48 k-points, bands at 89 k-points): 7 s on 16 vCPUs (Intel Xeon).", "r²SCAN single point with band energies (18 atoms, 48 k-points, bands at 5 k-points): 8 s on 4 vCPUs (Intel Xeon).", "Together these used 7.7 vCPU-minutes."]}}